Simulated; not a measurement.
{"step": "MoO2Br2* → MoO2Br* + Br*", "covered_by": "NH*, 14 in the cell, or 12.6 a nm²", "face": "Mo(321)", "about": "Part of a network of reactions for the thermal atomic layer deposition of Mo on itself. The slab was cut from the crystal at rev-vdW-DF2's lattice (a = 3.149 Å), and is 8.2 Å thick, with its lowest 45% of atoms held. It has narrow (110) terraces, between close-packed steps. In rev-vdW-DF2's tests of this slab with Cl, CO and an adatom, a finer k-mesh than the energies' moved an energy of adsorption by up to 0.02 eV (0.9%), a wider cell (where the site was the same) by 0.010 eV (0.5%), and more held layers by 0.007 eV (0.4%), where the percentages are of those energies' mean size.", "method": "Plane-wave PAW DFT in our DFT code. rev-vdW-DF2 made the structures and vibrations, from starts that learned potentials proposed, and r²SCAN+rVV10, optB88-vdW and RPBE are single points on those structures. optB88-vdW is close kin to rev-vdW-DF2, so their agreement shows little. RPBE has no dispersion, so it binds large fragments too weakly, to the slab and to each other. A star marks what is adsorbed. Energies are electronic, with no zero-point energy unless they say so. PET-MAD ran with D3 dispersion. The slab is Mo66, with its lowest 30 atoms held, in a cell of 1.11 nm² by 25 Å, with a dipole correction. Its k-mesh is 2×2 shifted for structures and 3×3 for energies, which are extrapolated from a Gaussian smearing of 0.2 eV. Each energy had a search for lower electronic states. rev-vdW-DF2's also tested for a magnet, and the other methods have spin only where it found one. In a bond or a structure the slab's atoms are marked (s) and the layer's (l), and z is from the slab's highest atom under the layer alone. Atoms count as bonded within 1.22 times the sum of their covalent radii plus 0.1 Å, and hollows of different stacking aren't told apart. Wavenumbers are with the slab held still, so by the reduced mass the stretch of a bond to one of its atoms is too low, by up to about half where that atom is much the lighter. The layer is held still too, so the stretch of a heavy atom's bond to one of its light atoms can be several times too low. The layer's copies are spectators, and whatever the equation names is added to them. Every structure has that same count, which stay whole on the slab but are arranged anew, and its energy is taken against the layer alone, as its own search arranged it, which needn't be the lowest way. What is added can squeeze the spectators into the rest of a small cell, which can cost more than on a wide face at this coverage. Only a metal atom that is added, bare or in a complex, may bond to spectators, and not if one of its ligands is their like. Any other bond to one counts as another species, and so as another step. Whether such a layer would form, or last at a process's temperature, isn't tested here. Each reactant and product is at its lowest found, in a cell of its own with the whole layer. But MoO2Br2* was sought by landing the free molecule, so a lower form may lie behind a barrier. A path may pass through such a form, and the values still count from the given one.", "the_layer_alone_in_rev-vdW-DF2": {"copies_by_their_bonds": {"N to 3 Mo": 6, "N to 4 Mo": 6, "N to 2 Mo": 2}}, "search": "The learned potential PET-MAD began 18 scans and 40 guesses with the bonds half made, tried tops in 64 further arrangements of the spectators, and refined the lowest. DFT tried 2 of its lowest paths, and a lower one may exist. Moves between sites, of the spectators too, are taken to be faster than the step.", "known_errors": ["Against 15 barriers of small molecules on Ru, Rh, Ir and NiAl, derived from measurements (three are those of functionals that match molecular beams, one of them RPBE), the mean absolute error was 0.41 eV (46% of the mean size) in rev-vdW-DF2, 0.50 (55%) in r²SCAN+rVV10, 0.35 (39%) in optB88-vdW and 0.16 (18%) in RPBE. On average rev-vdW-DF2 put the 7 from the gas 0.56 eV (77%) too low, the 5 splittings on the surface 0.29 eV (31%) too low and the 3 recombinations 0.28 eV (22%) too high. In rev-vdW-DF2, 29 differences between them of over 0.2 eV (0.87 on average) were 58% off, and 86% had the right sign. So rev-vdW-DF2 missed our pass mark (0.2 eV and 25%, with differences under 50% off and 85% right in sign). RPBE met it. Trends between faces are barely tested. No measured case had a halogen, a precursor or a large ligand, or was on Mo or a silicide.", "In all 26 whole reactions that were checked against tabulated enthalpies (of metal halides, carbonyls and RuO₄), all four methods put the way from the gaseous precursor to the film too far uphill, by a mean 1.6 to 1.9 eV a molecule (47% to 57% of the mean size). Their spread doesn't show this error, and how it's shared among the steps is unknown.", "That check is of clean faces. Among spectators only two values were checked, water's binding among O on Ru and CO's barrier to burning among O on Rh (with 0.44 of a layer, against the measured 0.5), and the mean absolute error was 0.18 eV (20% of the mean size) in rev-vdW-DF2, 0.33 (37%) in r²SCAN+rVV10, 0.18 (21%) in optB88-vdW and 0.27 (30%) in RPBE. These are too few for a pass.", "A lower arrangement may exist. A fragment that is no step's reactant has seldom had such a start.", "Of 161 random states and tops on covered faces, a search twice as long from another seed found one lower by over 0.1 eV for 29 (18%), by 1.12 eV at most, and only a higher one for 25. It found one for 1 of the 2 that had none.", "In 14 random cases with no spin in the narrower cells, VASP's r²SCAN+rVV10 gave the saddles' heights over their two ends within 0.008 eV of this program's on average (1.0% of their mean size), and 0.04 eV at worst."], "outcome": "The top is a saddle that was converged on DFT's forces, with a negative curvature along its mode. DFT relaxations from its two sides gave the structures before and after it. Those could stop at 0.05 eV/Å, so either may be a shelf and no true minimum.", "top_above_the_reactants_eV": {"covered": {"rev-vdW-DF2": 0.14, "r²SCAN+rVV10": 0.18, "optB88-vdW": 0.1, "RPBE": 0.0, "range": "0.18 eV, 171% of their mean size (0.08 eV without RPBE)"}}, "top_above_the_free_molecule_eV": {"covered": {"rev-vdW-DF2": -3.5, "r²SCAN+rVV10": -3.98, "optB88-vdW": -3.58, "RPBE": -1.9, "range": "2.08 eV, 64% of their mean size (0.48 eV without RPBE)", "signs": "agree"}}, "entrance": "PET-MAD pressed the molecule through the layer onto the slab and lifted it off in several ways, and DFT relaxed only the highest point of the lowest one or two, with the height of its centre held and springs that keep its bonds from stretching far, which can raise it. A point whose layer then moved by over 0.8 Å is passed over, so the easiest way in may be lower. It lay 4.3 Å from the slab, and at -0.85 eV against the free molecule in rev-vdW-DF2. So no clear barrier over the gas was seen, but the potential may hide one further in.", "rates": {"about": "By transition-state theory, at kT/h over the highest in free energy of the top and the two sides, with no tunnelling, diffusion or count of equivalent paths. Where two fragments meet, a constant is per site, and is to be multiplied by both coverages. The adsorbate's atoms vibrate harmonically on a rigid slab, with imaginary modes and those under 50 cm⁻¹ raised to that, which understates the entropy of what is loosely bound. They leave out the layer's own vibrations and the entropy of its arrangements. The products apart have no energy here, so no rise to them is counted.", "°C": [200, 300, 400], "forward": {"rev-vdW-DF2_zero_point_change_to_the_top_eV": 0.0, "rev-vdW-DF2_prefactor_over_the_top_at_300_°C_per_s": "2.6e+12", "log10_rate_constant_per_s": {"rev-vdW-DF2": [11.0, 11.3, 11.4], "r²SCAN+rVV10": [10.5, 10.9, 11.1], "optB88-vdW": [11.4, 11.6, 11.7], "RPBE": [12.4, 12.4, 12.4], "range": [1.9, 1.5, 1.3], "range_without_RPBE": [0.9, 0.7, 0.6]}}, "from_the_gas": {"about": "Of an ideal gas that is trapped at every collision, and then either leaves or takes this step, on 15 sites a nm². It assumes a free way to where the path begins, which may be a ready hole in the layer, so the real chance may be orders of magnitude lower.", "collisions_per_site_and_s_at_10_Pa": [4800.0, 4300.0, 4000.0], "log10_chance_per_collision_if_the_way_in_is_free": {"rev-vdW-DF2": [0.0, 0.0, 0.0], "r²SCAN+rVV10": [0.0, 0.0, 0.0], "optB88-vdW": [0.0, 0.0, 0.0], "RPBE": [0.0, 0.0, 0.0], "range": [0.0, 0.0, 0.0], "range_without_RPBE": [0.0, 0.0, 0.0]}}}, "in_rev-vdW-DF2": {"apart": {"MoO2Br2*": "Mo to 2 Mo; Br to 2 Mo (×2)"}, "along_the_path": {"before": {"eV_against_the_top_on_the_structures_mesh": -0.16, "parting_Mo1–Br2_Å": 3.11, "bonded": "Mo to 2 Mo; Br to 2 Mo (×2)"}, "top": {"eV_against_the_top_on_the_structures_mesh": 0.0, "parting_Mo1–Br2_Å": 3.81, "bonded": "Mo to 2 Mo; Br to 1 Mo; Br to 2 Mo"}, "after": {"eV_against_the_top_on_the_structures_mesh": -0.34, "parting_Mo1–Br2_Å": 5.06, "bonded": "Mo to 2 Mo; Br to 2 Mo (×2)"}}, "at_the_top": {"bonds_to_the_slab_Å": {"Mo1–Mo(s)": [2.79, 2.81], "Br2–Mo(s)": [2.56], "Br3–Mo(s)": [2.78, 2.91]}, "own_bonds_Å": {"Mo1–Br3": 2.55, "Mo1–O4": 1.75, "Mo1–O5": 1.72}, "bader_charge_e": -1.21, "bader_charges_e": {"Mo1": 1.61, "Br2": -0.51, "Br3": -0.49, "O4": -0.94, "O5": -0.88}, "work_function_eV": {"the_layer_alone": 3.3, "with_it": 4.59}, "wavenumbers_cm-1": "27i 66 68 74 84 118 138 150 162 172 195 228 286 849 911", "to_the_nearest_spectators_Å": ["O4–H(l) 2.46", "Br2–H(l) 2.54", "Mo1–H(l) 2.74"]}}, "notes": ["The clean face's top is no saddle."], "doubts": ["Some of these results are doubtful; see the notes after them."], "notes_on_the_results": {"doubts": ["On PET-MAD 7 of 56 starts of MoO2Br2* broke up, so it may split where it reaches the slab, as most of those starts put it in a ready hole in the layer. Its state is only the lowest that stayed whole.", "In MoO2Br2* one Mo–Br bond is 3.10 Å, against another's 2.53, so that ligand has nearly left.", "In rev-vdW-DF2 1 of 5 starts of MoO2Br2* on the clean face didn't stay as they were. The lowest of those became MoO2Br* + Br*, 0.12 eV below the given state, which may be short-lived.", "On PET-MAD 83 of 112 starts of MoO2Br2* on the clean face broke up, so it may split as it lands. Its state is only the lowest that stayed whole."]}, "run_times": ["a search for a fragment's layers with the learned potential PET-MAD (114 atoms): 2,376 s on 16 vCPUs (AMD EPYC).", "anneals by molecular dynamics, and relaxations with a learned potential, and not DFT (94 atoms): 99 s on one shared H100.", "relaxations with a learned potential, and not DFT (94 atoms): 1 s on one shared H100.", "rev-vdW-DF2 relaxation of a slab in our DFT code, 4 runs (94 atoms): 85 to 235 s each on 16 vCPUs (AMD EPYC).", "rev-vdW-DF2 single point on a slab in our DFT code, with a search for lower electronic states, 3 runs (94 to 99 atoms): 27 to 463 s each on 16 vCPUs (AMD EPYC).", "a search for a fragment's poses with the learned potential PET-MAD (71 atoms): 907 s on 16 vCPUs (Intel Xeon).", "a search for a step's saddles with the learned potential PET-MAD, 2 runs (71 to 99 atoms): 299 to 1,934 s each on 16 vCPUs (AMD EPYC, Intel Xeon).", "a search for a fragment's poses among spectators with the learned potential PET-MAD (99 atoms): 1,427 s on 16 vCPUs (Intel Xeon).", "rev-vdW-DF2 search for a saddle and its ends in our DFT code, with the learned potential PET-MAD choosing the steps (99 atoms): 784 s on 16 vCPUs (AMD EPYC).", "r²SCAN+rVV10 single point on a slab in our DFT code, with a search for lower electronic states, 2 runs (94 to 99 atoms): 146 to 250 s each on 16 vCPUs (AMD EPYC).", "optB88-vdW single point on a slab in our DFT code, with a search for lower electronic states, 2 runs (94 to 99 atoms): 61 to 75 s each on 16 vCPUs (AMD EPYC).", "RPBE single point on a slab in our DFT code, with a search for lower electronic states, 2 runs (94 to 99 atoms): 61 to 63 s each on 16 vCPUs (AMD EPYC, Intel Xeon).", "rev-vdW-DF2 force constants of an adsorbate by finite differences in our DFT code (99 atoms): 1,122 s on 16 vCPUs (Intel Xeon)."]}